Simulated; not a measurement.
{"formula": "BaCa2Ag2", "space_group": "I4/mmm", "property": "electric field gradients and quadrupole couplings", "method": {"name": "r²SCAN", "program": "dft", "known_error": "In our tests on 74 crystals, 83 quadrupole couplings of various elements lay typically 10% from the measured ones, and within 25% four times in five, though small ones can be far off."}, "notes": ["The gradients are for atoms at rest. Vzz is the tensor's principal value of largest size. A coupling is the size of eQVzz/h, for the isotope's tabulated quadrupole moment Q (Stone, IAEA, INDC(NDS)-0833, 2021)."], "caution": "Some of these results are doubtful; see the notes after them.", "values": {"sites": {"Ba": {"Vzz_1e21_V_per_m2": 1.41, "asymmetry": 0.0, "Vzz_axis": "along c", "isotope": "137Ba", "quadrupole_coupling_size_MHz": 8.07, "highest_NQR_line_MHz": 4.03}, "Ca": {"Vzz_1e21_V_per_m2": 0.07, "asymmetry": 0.0, "isotope": "43Ca", "quadrupole_coupling_size_MHz": 0.072, "highest_NQR_line_MHz": 0.015}, "Ag": {"Vzz_1e21_V_per_m2": -6.65, "asymmetry": 0.0}}}, "structure": {"cell": {"a": 4.952, "c": 13.681}, "sites": [["Ba", "2a", 0, 0, 0], ["Ca", "4d", 0, 0.5, 0.25], ["Ag", "4e", 0, 0, 0.3962]], "relaxed_in": "r²SCAN", "starting_structure": "a calculated one from the Open Quantum Materials Database"}, "ground_state": {"method": "r²SCAN", "program": "dft", "energy_above_hull_meV_per_atom": 67, "magnetic_order": "none"}, "notes_on_the_results": {"notes": ["At Ca and Ag, a coarser mesh of k-points may change the gradient by up to a quarter, or by 0.04 × 10²¹ V/m² where it is small."]}, "run_times": {"this_property": ["r²SCAN single point with electric field gradients, 2 runs (5 atoms): 10 s (1,125 k-points) and 27 s (2,304 k-points) on 4 vCPUs."]}}